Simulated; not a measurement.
{"formula": "KMgF3", "space_group": "Pm-3m", "property": "the electronic permittivity and Born charges in a chosen functional, on the same structure", "method": {"name": "the electrons' response, starting from the crystal as relaxed in r²SCAN", "program": "our DFT code", "settings": {"functional": "hse06"}, "run_in": "HSE06", "as_run": ["Our DFT code calculated the response to a field by perturbation theory in HSE06, on the structure from r²SCAN."], "by_quantity": ["birefringence: HSE06, on the structure from r²SCAN, of the electrons alone, at long wavelengths; in size", "electronic permittivity: HSE06, on the structure from r²SCAN", "refractive index: HSE06, on the structure from r²SCAN, of the electrons alone, at long wavelengths"], "in_general": "Perturbation theory in the chosen functional, with no U, gives the electrons' response to a uniform field, with local fields and exchange and correlation. The structure and magnetic order stay the ground state's, so a difference between functionals is the electrons' alone. Against about 20 crystals' measurements, the mean permittivity in PBEsol was typically 10% high, in r²SCAN 4% high and in HSE06 2% off, more at narrow gaps. Our DFT code, or in a repeat VASP, gives the permittivity and the Born charges, and our own scripts impose the crystal's symmetry and the charges' sum rule, and take square roots for the indices."}, "notes": ["Our DFT code calculated the response to a field by perturbation theory in HSE06, on the structure from r²SCAN."], "structure": {"cell": {"a": 3.981}, "sites": [["K", "1a", 0, 0, 0], ["Mg", "1b", 0.5, 0.5, 0.5], ["F", "3c", 0, 0.5, 0.5]], "relaxed_in": "r²SCAN", "starting_structure": "a measured one from the Crystallography Open Database"}, "values": {"electronic_permittivity_in_HSE06": 1.99, "refractive_index_in_HSE06": 1.41, "birefringence_in_HSE06": 0}, "notes_on_the_results": {"notes": ["Electronic permittivity ε∞, with the ions held: 1.99. Well below the gap and above the vibrations, the mean gives a refractive index of 1.410.", "Born charges in e, as means over directions: K +1.18, Mg +2.02, F −1.07 (principal values −1.27, −0.97 and −0.97)."]}, "run_times": {"this_calculation": ["Our DFT code, HSE06 single point (5 atoms, 54 k-points): 9 s on 16 vCPUs (AMD EPYC).", "Our DFT code, HSE06 DFPT permittivity and Born charges with their ground state (5 atoms, 54 k-points): 6 s on 16 vCPUs (AMD EPYC).", "Together these used 4.0 vCPU-minutes."]}}